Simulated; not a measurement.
{"material": "amorphous In₀.₇Er₀.₃O₁.₅ on GaN", "family": "amorphous insulators on GaN and silicon carbide", "design": {"channel": "GaN", "host": "In", "guest": "Er", "share": 0.3, "nitrogen": 0}, "what": "one periodic stack of partly crystallised In₀.₇Er₀.₃O₁.₅ and GaN(0001), with two interfaces", "formula": "Er14Ga120In32H18N120O78", "method": "Quenched from the melt with the learned potential PET-MAD, and partly relaxed in r²SCAN (our DFT code) with the channel's inner planes held. The barriers use this stack's line-up, HSE06 edges for the channel, and dielectric-dependent PBE0 edges for the vibrating glass. The channel is two mirrored halves, whose backs are capped with hydrogen and face each other across a gap.", "check_against_measurements": {"summary": "Barriers for holes were compared with 18 photoemission values from three groups, mostly of simple oxides on GaN. A change of insulator within one group's values was 0.63 eV off, against 1.03 eV for predicting no change, but among the metal oxides alone it was hardly better than predicting no change. Barriers for electrons failed the same check (1.6 eV off, no better than no change), and oxynitrides, the interface's own dipole and the other properties are unchecked.", "properties": {"barrier for holes": {"bar": "missed, with an error in a change of 0.63 eV, where 0.5 was allowed and predicting no change gives 1.03", "least_change_taken_as_resolved": "0.65 eV"}}, "failed": {"barrier for electrons": "an error in a change of 1.63 eV, against a bar of 0.50 and 1.60 for predicting no change"}}, "known_limit": "Against 12 measured cases on GaN and SiC, ten of this method's conduction edges were within about 0.8 eV, as often high as low. MgO's was about 3 eV too low, and that of an oxide of Al and Ti 1.5 eV too high. So a change in the barrier for electrons between insulators was no better than predicting none. Where our DFT code holds a lanthanide's 4f shell in the core, it uses pslibrary's PAW files with an added f projector. That projector was set by agreement with VASP, so a repeat in VASP isn't wholly independent.", "caveats": ["The learned potential treated Er as Y. DFT has Er with its 4f shell in the core, so the edges leave out any 4f levels.", "By our own rule, a cell is partly crystallised if its cations' strongest Bragg peak is over half a perfect crystal's. Glassy ones have 0.15 to 0.4 of it, and some lie between.", "The hybrid's gaps of these glasses can miss those of real films by about 2 eV either way. Silica's is 9.9 eV against a measured 8.9 (Afanas'ev and Stesmans, 2000), and MgO's barriers on GaN are 2.3 eV for holes and 0.1 for electrons, against a measured 1.2 and 2.8 (Supardan and colleagues, 2019)."], "quench_ps": 13.8, "partly_crystallised": true, "strongest_bragg_peak_of_the_cations": 0.747, "barriers_ev": {"electrons": -1.55, "holes": 1.746}, "r2scan_gap_at_one_k_point_ev": 1.003, "largest_force_left_ev_angstrom": 0.037, "structure_from_learned_potential": {"lattice_angstrom": [[9.567, 5.524, 0.0], [-9.567, 5.524, 0.0], [0.0, 0.0, 47.68]], "sites_fractional": [["Ga", 0.9999, 0.5016, 0.5893], ["Ga", 0.1754, 0.8365, 0.5912], ["Ga", 0.0056, 0.0019, 0.5897], ["Ga", 0.1646, 0.3336, 0.5899], ["Ga", 0.3278, 0.6623, 0.5871], ["Ga", 0.3371, 0.1693, 0.5876], ["Ga", 0.4969, 0.4991, 0.5878], ["Ga", 0.6578, 0.8294, 0.5893], ["Ga", 0.502, 0.0032, 0.5857], ["Ga", 0.6691, 0.343, 0.5899], ["Ga", 0.8415, 0.6738, 0.5891], ["Ga", 0.8303, 0.1641, 0.5891], ["N", 0.1643, 0.6667, 0.5747], ["N", 0.3338, 0.0018, 0.5743], ["N", 0.1677, 0.1693, 0.5757], ["N", 0.3297, 0.4966, 0.5745], ["N", 0.496, 0.8312, 0.5742], ["N", 0.5015, 0.3361, 0.5743], ["N", 0.6685, 0.6679, 0.576], ["N", 0.8326, 0.9959, 0.5764], ["N", 0.6701, 0.1745, 0.5751], ["N", 0.8354, 0.5047, 0.5752], ["N", 0.0082, 0.8387, 0.5758], ["N", 0.9988, 0.3325, 0.5759], ["Ga", 0.1658, 0.6669, 0.5343], ["Ga", 0.3323, 0.9994, 0.534], ["Ga", 0.1666, 0.1671, 0.5345], ["Ga", 0.3326, 0.4991, 0.534], ["Ga", 0.4996, 0.8326, 0.5337], ["Ga", 0.5007, 0.3337, 0.534], ["Ga", 0.6674, 0.667, 0.5347], ["Ga", 0.8334, 0.9991, 0.5349], ["Ga", 0.6679, 0.1688, 0.5342], ["Ga", 0.8336, 0.5004, 0.5346], ["Ga", 0.0017, 0.8342, 0.5348], ["Ga", 0.0002, 0.3335, 0.5348], ["N", 0.0, 0.5, 0.5206], ["N", 0.1667, 0.8333, 0.5206], ["N", 0.0, 0.0, 0.5206], ["N", 0.1667, 0.3333, 0.5206], ["N", 0.3333, 0.6667, 0.5206], ["N", 0.3333, 0.1667, 0.5206], ["N", 0.5, 0.5, 0.5206], ["N", 0.6667, 0.8333, 0.5206], ["N", 0.5, 0.0, 0.5206], ["N", 0.6667, 0.3333, 0.5206], ["N", 0.8333, 0.6667, 0.5206], ["N", 0.8333, 0.1667, 0.5206], ["Ga", 0.0, 0.5, 0.4795], ["Ga", 0.1667, 0.8333, 0.4795], ["Ga", 0.0, 0.0, 0.4795], ["Ga", 0.1667, 0.3333, 0.4795], ["Ga", 0.3333, 0.6667, 0.4795], ["Ga", 0.3333, 0.1667, 0.4795], ["Ga", 0.5, 0.5, 0.4795], ["Ga", 0.6667, 0.8333, 0.4795], ["Ga", 0.5, 0.0, 0.4795], ["Ga", 0.6667, 0.3333, 0.4795], ["Ga", 0.8333, 0.6667, 0.4795], ["Ga", 0.8333, 0.1667, 0.4795], ["N", 0.1667, 0.6667, 0.4661], ["N", 0.3333, 1.0, 0.4661], ["N", 0.1667, 0.1667, 0.4661], ["N", 0.3333, 0.5, 0.4661], ["N", 0.5, 0.8333, 0.4661], ["N", 0.5, 0.3333, 0.4661], ["N", 0.6667, 0.6667, 0.4661], ["N", 0.8333, 1.0, 0.4661], ["N", 0.6667, 0.1667, 0.4661], ["N", 0.8333, 0.5, 0.4661], ["N", 0.0, 0.8333, 0.4661], ["N", 1.0, 0.3333, 0.4661], ["Ga", 0.1667, 0.6667, 0.425], ["Ga", 0.3333, 1.0, 0.425], ["Ga", 0.1667, 0.1667, 0.425], ["Ga", 0.3333, 0.5, 0.425], ["Ga", 0.5, 0.8333, 0.425], ["Ga", 0.5, 0.3333, 0.425], ["Ga", 0.6667, 0.6667, 0.425], ["Ga", 0.8333, 1.0, 0.425], ["Ga", 0.6667, 0.1667, 0.425], ["Ga", 0.8333, 0.5, 0.425], ["Ga", 0.0, 0.8333, 0.425], ["Ga", 1.0, 0.3333, 0.425], ["N", 0.0, 0.5, 0.4116], ["N", 0.1667, 0.8333, 0.4116], ["N", 0.0, 0.0, 0.4116], ["N", 0.1667, 0.3333, 0.4116], ["N", 0.3333, 0.6667, 0.4116], ["N", 0.3333, 0.1667, 0.4116], ["N", 0.5, 0.5, 0.4116], ["N", 0.6667, 0.8333, 0.4116], ["N", 0.5, 0.0, 0.4116], ["N", 0.6667, 0.3333, 0.4116], ["N", 0.8333, 0.6667, 0.4116], ["N", 0.8333, 0.1667, 0.4116], ["Ga", 0.0, 0.5, 0.3706], ["Ga", 0.1667, 0.8333, 0.3706], ["Ga", 0.0, 0.0, 0.3706], ["Ga", 0.1667, 0.3333, 0.3706], ["Ga", 0.3333, 0.6667, 0.3706], ["Ga", 0.3333, 0.1667, 0.3706], ["Ga", 0.5, 0.5, 0.3706], ["Ga", 0.6667, 0.8333, 0.3706], ["Ga", 0.5, 0.0, 0.3706], ["Ga", 0.6667, 0.3333, 0.3706], ["Ga", 0.8333, 0.6667, 0.3706], ["Ga", 0.8333, 0.1667, 0.3706], ["N", 0.1667, 0.6667, 0.3571], ["N", 0.3333, 1.0, 0.3571], ["N", 0.1667, 0.1667, 0.3571], ["N", 0.3333, 0.5, 0.3571], ["N", 0.5, 0.8333, 0.3571], ["N", 0.5, 0.3333, 0.3571], ["N", 0.6667, 0.6667, 0.3571], ["N", 0.8333, 1.0, 0.3571], ["N", 0.6667, 0.1667, 0.3571], ["N", 0.8333, 0.5, 0.3571], ["N", 0.0, 0.8333, 0.3571], ["N", 1.0, 0.3333, 0.3571], ["H", 0.3333, 1.0, 0.3358], ["H", 0.1667, 0.1667, 0.3358], ["H", 0.3333, 0.5, 0.3358], ["H", 0.5, 0.8333, 0.3358], ["H", 0.6667, 0.6667, 0.3358], ["H", 0.6667, 0.1667, 0.3358], ["H", 0.8333, 0.5, 0.3358], ["H", 0.0, 0.8333, 0.3358], ["H", 1.0, 0.3333, 0.3358], ["Ga", 0.9941, 0.4928, 0.0004], ["Ga", 0.1662, 0.8271, 0.9991], ["Ga", 0.0029, 0.9959, 0.0006], ["Ga", 0.1657, 0.3302, 0.9992], ["Ga", 0.3399, 0.6647, 0.9996], ["Ga", 0.3326, 0.162, 0.999], ["Ga", 0.5017, 0.4978, 0.9999], ["Ga", 0.6743, 0.838, 0.9994], ["Ga", 0.5003, 0.9964, 0.9986], ["Ga", 0.6645, 0.3274, 0.9992], ["Ga", 0.8327, 0.6638, 0.9999], ["Ga", 0.8321, 0.1647, 0.0006], ["N", 0.1683, 0.6611, 0.0123], ["N", 0.3317, 0.9951, 0.0125], ["N", 0.1689, 0.1651, 0.0134], ["N", 0.3337, 0.4966, 0.0132], ["N", 0.5024, 0.832, 0.013], ["N", 0.4986, 0.3296, 0.0129], ["N", 0.667, 0.6656, 0.0132], ["N", 0.8387, 0.0012, 0.0141], ["N", 0.6641, 0.1622, 0.0137], ["N", 0.8297, 0.4959, 0.0136], ["N", 0.0015, 0.8279, 0.0135], ["N", 0.0005, 0.3311, 0.0137], ["Ga", 0.1672, 0.6661, 0.0538], ["Ga", 0.3333, 0.9996, 0.0537], ["Ga", 0.1673, 0.1668, 0.054], ["Ga", 0.3332, 0.4994, 0.054], ["Ga", 0.5005, 0.8335, 0.0539], ["Ga", 0.4999, 0.3328, 0.0539], ["Ga", 0.6667, 0.6668, 0.054], ["Ga", 0.834, 0.0002, 0.0544], ["Ga", 0.6662, 0.166, 0.0542], ["Ga", 0.8325, 0.4994, 0.0542], ["Ga", 0.0003, 0.8325, 0.0542], ["Ga", 0.0004, 0.333, 0.0543], ["N", 0.0, 0.5, 0.0679], ["N", 0.1667, 0.8333, 0.0679], ["N", 0.0, 0.0, 0.0679], ["N", 0.1667, 0.3333, 0.0679], ["N", 0.3333, 0.6667, 0.0679], ["N", 0.3333, 0.1667, 0.0679], ["N", 0.5, 0.5, 0.0679], ["N", 0.6667, 0.8333, 0.0679], ["N", 0.5, 0.0, 0.0679], ["N", 0.6667, 0.3333, 0.0679], ["N", 0.8333, 0.6667, 0.0679], ["N", 0.8333, 0.1667, 0.0679], ["Ga", 0.0, 0.5, 0.1089], ["Ga", 0.1667, 0.8333, 0.1089], ["Ga", 0.0, 0.0, 0.1089], ["Ga", 0.1667, 0.3333, 0.1089], ["Ga", 0.3333, 0.6667, 0.1089], ["Ga", 0.3333, 0.1667, 0.1089], ["Ga", 0.5, 0.5, 0.1089], ["Ga", 0.6667, 0.8333, 0.1089], ["Ga", 0.5, 0.0, 0.1089], ["Ga", 0.6667, 0.3333, 0.1089], ["Ga", 0.8333, 0.6667, 0.1089], ["Ga", 0.8333, 0.1667, 0.1089], ["N", 0.1667, 0.6667, 0.1224], ["N", 0.3333, 1.0, 0.1224], ["N", 0.1667, 0.1667, 0.1224], ["N", 0.3333, 0.5, 0.1224], ["N", 0.5, 0.8333, 0.1224], ["N", 0.5, 0.3333, 0.1224], ["N", 0.6667, 0.6667, 0.1224], ["N", 0.8333, 1.0, 0.1224], ["N", 0.6667, 0.1667, 0.1224], ["N", 0.8333, 0.5, 0.1224], ["N", 0.0, 0.8333, 0.1224], ["N", 1.0, 0.3333, 0.1224], ["Ga", 0.1667, 0.6667, 0.1634], ["Ga", 0.3333, 1.0, 0.1634], ["Ga", 0.1667, 0.1667, 0.1634], ["Ga", 0.3333, 0.5, 0.1634], ["Ga", 0.5, 0.8333, 0.1634], ["Ga", 0.5, 0.3333, 0.1634], ["Ga", 0.6667, 0.6667, 0.1634], ["Ga", 0.8333, 1.0, 0.1634], ["Ga", 0.6667, 0.1667, 0.1634], ["Ga", 0.8333, 0.5, 0.1634], ["Ga", 0.0, 0.8333, 0.1634], ["Ga", 1.0, 0.3333, 0.1634], ["N", 0.0, 0.5, 0.1768], ["N", 0.1667, 0.8333, 0.1768], ["N", 0.0, 0.0, 0.1768], ["N", 0.1667, 0.3333, 0.1768], ["N", 0.3333, 0.6667, 0.1768], ["N", 0.3333, 0.1667, 0.1768], ["N", 0.5, 0.5, 0.1768], ["N", 0.6667, 0.8333, 0.1768], ["N", 0.5, 0.0, 0.1768], ["N", 0.6667, 0.3333, 0.1768], ["N", 0.8333, 0.6667, 0.1768], ["N", 0.8333, 0.1667, 0.1768], ["Ga", 0.0, 0.5, 0.2179], ["Ga", 0.1667, 0.8333, 0.2179], ["Ga", 0.0, 0.0, 0.2179], ["Ga", 0.1667, 0.3333, 0.2179], ["Ga", 0.3333, 0.6667, 0.2179], ["Ga", 0.3333, 0.1667, 0.2179], ["Ga", 0.5, 0.5, 0.2179], ["Ga", 0.6667, 0.8333, 0.2179], ["Ga", 0.5, 0.0, 0.2179], ["Ga", 0.6667, 0.3333, 0.2179], ["Ga", 0.8333, 0.6667, 0.2179], ["Ga", 0.8333, 0.1667, 0.2179], ["N", 0.1667, 0.6667, 0.2313], ["N", 0.3333, 1.0, 0.2313], ["N", 0.1667, 0.1667, 0.2313], ["N", 0.3333, 0.5, 0.2313], ["N", 0.5, 0.8333, 0.2313], ["N", 0.5, 0.3333, 0.2313], ["N", 0.6667, 0.6667, 0.2313], ["N", 0.8333, 1.0, 0.2313], ["N", 0.6667, 0.1667, 0.2313], ["N", 0.8333, 0.5, 0.2313], ["N", 0.0, 0.8333, 0.2313], ["N", 1.0, 0.3333, 0.2313], ["H", 0.3333, 1.0, 0.2527], ["H", 0.1667, 0.1667, 0.2527], ["H", 0.3333, 0.5, 0.2527], ["H", 0.5, 0.8333, 0.2527], ["H", 0.6667, 0.6667, 0.2527], ["H", 0.6667, 0.1667, 0.2527], ["H", 0.8333, 0.5, 0.2527], ["H", 0.0, 0.8333, 0.2527], ["H", 1.0, 0.3333, 0.2527], ["O", 0.441, 0.0839, 0.8381], ["O", 0.8206, 0.1334, 0.9049], ["O", 0.7826, 0.2624, 0.735], ["O", 0.2139, 0.3035, 0.6839], ["In", 0.9064, 0.2815, 0.7686], ["O", 0.6207, 0.882, 0.7293], ["In", 0.3364, 0.4976, 0.6514], ["Er", 0.9385, 0.3206, 0.6553], ["O", 0.0524, 0.8512, 0.8522], ["O", 0.2954, 0.7818, 0.7955], ["O", 0.4974, 0.4987, 0.9606], ["O", 0.8327, 0.5956, 0.6862], ["O", 0.5126, 0.4088, 0.7839], ["O", 0.5965, 0.9047, 0.7858], ["In", 0.8952, 0.7649, 0.8206], ["O", 0.264, 0.1903, 0.8549], ["In", 0.1967, 0.1654, 0.6501], ["In", 0.8056, 0.4214, 0.707], ["O", 0.5106, 0.0086, 0.6237], ["O", 0.479, 0.0452, 0.7358], ["O", 0.8403, 0.5741, 0.7977], ["O", 0.4804, 0.9674, 0.6791], ["O", 0.6972, 0.2473, 0.7912], ["Er", 0.7575, 0.9361, 0.8796], ["In", 0.9693, 0.8252, 0.9347], ["O", 0.0991, 0.8497, 0.6904], ["O", 0.6652, 0.3198, 0.9608], ["In", 0.2809, 0.3611, 0.8767], ["Er", 0.6697, 0.0776, 0.7068], ["In", 0.7703, 0.9087, 0.761], ["O", 0.9276, 0.9471, 0.9066], ["O", 0.2672, 0.7686, 0.7286], ["O", 0.0205, 0.4952, 0.6888], ["In", 0.4427, 0.8252, 0.646], ["O", 0.3505, 0.1741, 0.6261], ["O", 0.352, 0.6624, 0.9595], ["In", 0.5647, 0.688, 0.7084], ["O", 0.4971, 0.0879, 0.9079], ["O", 0.3151, 0.6429, 0.6256], ["Er", 0.2113, 0.5632, 0.7148], ["In", 0.6982, 0.5662, 0.7678], ["O", 0.0863, 0.5552, 0.9046], ["O", 0.2671, 0.2513, 0.7406], ["O", 0.399, 0.5827, 0.7405], ["O", 0.1683, 0.812, 0.9592], ["O", 0.9773, 0.9887, 0.7341], ["O", 0.1614, 0.3176, 0.9607], ["O", 0.1679, 0.2193, 0.9085], ["Er", 0.6043, 0.051, 0.8203], ["O", 0.7482, 0.2252, 0.8499], ["O", 0.9817, 0.4926, 0.9617], ["O", 0.7453, 0.7934, 0.6804], ["O", 0.0185, 0.0121, 0.6298], ["In", 0.0601, 0.195, 0.716], ["O", 0.0159, 0.9897, 0.9625], ["Er", 0.9315, 0.3488, 0.8819], ["O", 0.1558, 0.9007, 0.9073], ["In", 0.5767, 0.7367, 0.8188], ["In", 0.4232, 0.8448, 0.7593], ["O", 0.6177, 0.7279, 0.9012], ["O", 0.6595, 0.3667, 0.6282], ["In", 0.2421, 0.903, 0.8225], ["In", 0.0368, 0.2195, 0.8233], ["O", 0.7528, 0.342, 0.9053], ["O", 0.4572, 0.43, 0.9008], ["O", 0.0755, 0.8971, 0.7975], ["In", 0.9051, 0.8015, 0.7064], ["O", 0.724, 0.7165, 0.848], ["In", 0.5423, 0.2227, 0.7613], ["O", 0.0864, 0.3643, 0.7413], ["O", 0.8289, 0.1471, 0.6275], ["O", 0.9492, 0.0632, 0.852], ["O", 0.8314, 0.169, 0.9625], ["O", 0.8616, 0.6407, 0.9038], ["O", 0.6062, 0.895, 0.8457], ["O", 0.8352, 0.662, 0.9611], ["O", 0.1377, 0.3908, 0.8553], ["O", 0.8895, 0.1251, 0.6866], ["O", 0.1978, 0.8281, 0.629], ["In", 0.3352, 0.3255, 0.9397], ["O", 0.2155, 0.2613, 0.7998], ["Er", 0.6763, 0.5579, 0.6509], ["In", 0.5794, 0.2221, 0.8755], ["O", 0.7383, 0.7568, 0.7915], ["Er", 0.522, 0.168, 0.6502], ["Er", 0.0303, 0.6795, 0.6539], ["O", 0.1602, 0.3283, 0.63], ["In", 0.6633, 0.5778, 0.8823], ["O", 0.5101, 0.5005, 0.6847], ["Er", 0.9746, 0.1306, 0.9375], ["In", 0.0975, 0.0279, 0.8781], ["In", 0.6724, 0.1546, 0.9364], ["Er", 0.8232, 0.9654, 0.6494], ["O", 0.6163, 0.3902, 0.7321], ["O", 0.7213, 0.2591, 0.6773], ["O", 0.9884, 0.4944, 0.6278], ["In", 0.0673, 0.7049, 0.8792], ["O", 0.0005, 0.3807, 0.8055], ["O", 0.3558, 0.1089, 0.7853], ["In", 0.8134, 0.4897, 0.9382], ["O", 0.3356, 0.1591, 0.9596], ["O", 0.3823, 0.659, 0.6813], ["In", 0.1674, 0.6274, 0.9432], ["In", 0.3084, 0.9463, 0.704], ["Er", 0.19, 0.5841, 0.8248], ["In", 0.4106, 0.324, 0.7083], ["O", 0.2385, 0.7557, 0.852], ["O", 0.4896, 0.5018, 0.6263], ["In", 0.3294, 0.9936, 0.9364], ["O", 0.8642, 0.6915, 0.6278], ["O", 0.922, 0.1028, 0.7819], ["In", 0.5447, 0.6879, 0.9412], ["O", 0.6928, 0.8541, 0.9617], ["O", 0.6119, 0.3948, 0.8508], ["O", 0.7408, 0.7104, 0.7363], ["O", 0.3583, 0.1449, 0.6846], ["O", 0.4957, 0.9982, 0.9601], ["Er", 0.4128, 0.2604, 0.821], ["In", 0.8005, 0.4077, 0.8239], ["In", 0.3361, 0.4348, 0.7723], ["O", 0.3799, 0.5673, 0.81], ["O", 0.6306, 0.8254, 0.6283], ["O", 0.9651, 0.523, 0.8513], ["Er", 0.1417, 0.0758, 0.7717]]}, "structure_after_r2scan": {"lattice_angstrom": [[9.567, 5.524, 0.0], [-9.567, 5.524, 0.0], [0.0, 0.0, 47.68]], "sites_fractional": [["Ga", 0.0005, 0.5026, 0.59], ["Ga", 0.1752, 0.8371, 0.5909], ["Ga", 0.0053, 0.0026, 0.5897], ["Ga", 0.1677, 0.3357, 0.5896], ["Ga", 0.3295, 0.6643, 0.587], ["Ga", 0.3377, 0.17, 0.5875], ["Ga", 0.5001, 0.502, 0.5874], ["Ga", 0.6599, 0.8322, 0.5895], ["Ga", 0.5025, 0.0045, 0.586], ["Ga", 0.6692, 0.3418, 0.5896], ["Ga", 0.8415, 0.6742, 0.5891], ["Ga", 0.8329, 0.1668, 0.5893], ["N", 0.1647, 0.6671, 0.575], ["N", 0.3343, 0.0026, 0.5744], ["N", 0.1683, 0.1696, 0.5758], ["N", 0.3323, 0.499, 0.5745], ["N", 0.4976, 0.8333, 0.5744], ["N", 0.5026, 0.337, 0.5745], ["N", 0.6707, 0.6709, 0.5759], ["N", 0.8339, 0.9984, 0.5766], ["N", 0.6713, 0.1746, 0.5752], ["N", 0.836, 0.5048, 0.5755], ["N", 0.008, 0.8393, 0.576], ["N", 0.0009, 0.3349, 0.5763], ["Ga", 0.1657, 0.6668, 0.5343], ["Ga", 0.3324, 0.9996, 0.5339], ["Ga", 0.1666, 0.1671, 0.5344], ["Ga", 0.3328, 0.4994, 0.5338], ["Ga", 0.4998, 0.833, 0.5337], ["Ga", 0.5008, 0.3337, 0.5339], ["Ga", 0.6678, 0.6676, 0.5345], ["Ga", 0.8335, 0.9995, 0.5348], ["Ga", 0.668, 0.1687, 0.5342], ["Ga", 0.8337, 0.5005, 0.5345], ["Ga", 0.0016, 0.8343, 0.5347], ["Ga", 0.0004, 0.3341, 0.5348], ["N", 0.0, 0.5, 0.5206], ["N", 0.1667, 0.8333, 0.5206], ["N", 0.0, 0.0, 0.5206], ["N", 0.1667, 0.3333, 0.5206], ["N", 0.3333, 0.6667, 0.5206], ["N", 0.3333, 0.1667, 0.5206], ["N", 0.5, 0.5, 0.5206], ["N", 0.6667, 0.8333, 0.5206], ["N", 0.5, 0.0, 0.5206], ["N", 0.6667, 0.3333, 0.5206], ["N", 0.8333, 0.6667, 0.5206], ["N", 0.8333, 0.1667, 0.5206], ["Ga", 0.0, 0.5, 0.4795], ["Ga", 0.1667, 0.8333, 0.4795], ["Ga", 0.0, 0.0, 0.4795], ["Ga", 0.1667, 0.3333, 0.4795], ["Ga", 0.3333, 0.6667, 0.4795], ["Ga", 0.3333, 0.1667, 0.4795], ["Ga", 0.5, 0.5, 0.4795], ["Ga", 0.6667, 0.8333, 0.4795], ["Ga", 0.5, 0.0, 0.4795], ["Ga", 0.6667, 0.3333, 0.4795], ["Ga", 0.8333, 0.6667, 0.4795], ["Ga", 0.8333, 0.1667, 0.4795], ["N", 0.1667, 0.6667, 0.4661], ["N", 0.3333, 1.0, 0.4661], ["N", 0.1667, 0.1667, 0.4661], ["N", 0.3333, 0.5, 0.4661], ["N", 0.5, 0.8333, 0.4661], ["N", 0.5, 0.3333, 0.4661], ["N", 0.6667, 0.6667, 0.4661], ["N", 0.8333, 1.0, 0.4661], ["N", 0.6667, 0.1667, 0.4661], ["N", 0.8333, 0.5, 0.4661], ["N", 0.0, 0.8333, 0.4661], ["N", 1.0, 0.3333, 0.4661], ["Ga", 0.1667, 0.6667, 0.425], ["Ga", 0.3333, 1.0, 0.425], ["Ga", 0.1667, 0.1667, 0.425], ["Ga", 0.3333, 0.5, 0.425], ["Ga", 0.5, 0.8333, 0.425], ["Ga", 0.5, 0.3333, 0.425], ["Ga", 0.6667, 0.6667, 0.425], ["Ga", 0.8333, 1.0, 0.425], ["Ga", 0.6667, 0.1667, 0.425], ["Ga", 0.8333, 0.5, 0.425], ["Ga", 0.0, 0.8333, 0.425], ["Ga", 1.0, 0.3333, 0.425], ["N", 0.0, 0.5, 0.4116], ["N", 0.1667, 0.8333, 0.4116], ["N", 0.0, 0.0, 0.4116], ["N", 0.1667, 0.3333, 0.4116], ["N", 0.3333, 0.6667, 0.4116], ["N", 0.3333, 0.1667, 0.4116], ["N", 0.5, 0.5, 0.4116], ["N", 0.6667, 0.8333, 0.4116], ["N", 0.5, 0.0, 0.4116], ["N", 0.6667, 0.3333, 0.4116], ["N", 0.8333, 0.6667, 0.4116], ["N", 0.8333, 0.1667, 0.4116], ["Ga", 0.0, 0.5, 0.3706], ["Ga", 0.1667, 0.8333, 0.3706], ["Ga", 0.0, 0.0, 0.3706], ["Ga", 0.1667, 0.3333, 0.3706], ["Ga", 0.3333, 0.6667, 0.3706], ["Ga", 0.3333, 0.1667, 0.3706], ["Ga", 0.5, 0.5, 0.3706], ["Ga", 0.6667, 0.8333, 0.3706], ["Ga", 0.5, 0.0, 0.3706], ["Ga", 0.6667, 0.3333, 0.3706], ["Ga", 0.8333, 0.6667, 0.3706], ["Ga", 0.8333, 0.1667, 0.3706], ["N", 0.1667, 0.6667, 0.3571], ["N", 0.3333, 1.0, 0.3571], ["N", 0.1667, 0.1667, 0.3571], ["N", 0.3333, 0.5, 0.3571], ["N", 0.5, 0.8333, 0.3571], ["N", 0.5, 0.3333, 0.3571], ["N", 0.6667, 0.6667, 0.3571], ["N", 0.8333, 1.0, 0.3571], ["N", 0.6667, 0.1667, 0.3571], ["N", 0.8333, 0.5, 0.3571], ["N", 0.0, 0.8333, 0.3571], ["N", 1.0, 0.3333, 0.3571], ["H", 0.3333, 1.0, 0.3358], ["H", 0.1667, 0.1667, 0.3358], ["H", 0.3333, 0.5, 0.3358], ["H", 0.5, 0.8333, 0.3358], ["H", 0.6667, 0.6667, 0.3358], ["H", 0.6667, 0.1667, 0.3358], ["H", 0.8333, 0.5, 0.3358], ["H", 0.0, 0.8333, 0.3358], ["H", 1.0, 0.3333, 0.3358], ["Ga", 0.9924, 0.494, 0.0005], ["Ga", 0.1651, 0.8288, 0.9992], ["Ga", 0.0016, 0.9981, 0.0005], ["Ga", 0.1635, 0.3312, 0.9993], ["Ga", 0.3377, 0.6655, 0.9996], ["Ga", 0.3315, 0.1638, 0.9991], ["Ga", 0.5004, 0.4992, 0.9998], ["Ga", 0.6728, 0.8387, 0.9995], ["Ga", 0.499, 0.9975, 0.9986], ["Ga", 0.6636, 0.3289, 0.9993], ["Ga", 0.8318, 0.6655, 0.0001], ["Ga", 0.8308, 0.1655, 0.0005], ["N", 0.1668, 0.6624, 0.0121], ["N", 0.3309, 0.9967, 0.0124], ["N", 0.1678, 0.1665, 0.0133], ["N", 0.3324, 0.4976, 0.013], ["N", 0.501, 0.8329, 0.0129], ["N", 0.4979, 0.3312, 0.0127], ["N", 0.6659, 0.6665, 0.0131], ["N", 0.8372, 0.0021, 0.014], ["N", 0.663, 0.1634, 0.0135], ["N", 0.8285, 0.4974, 0.0136], ["N", 0.0006, 0.83, 0.0133], ["N", 0.9989, 0.3322, 0.0136], ["Ga", 0.167, 0.6662, 0.0539], ["Ga", 0.3333, 0.9998, 0.0538], ["Ga", 0.1671, 0.167, 0.0541], ["Ga", 0.333, 0.4995, 0.0541], ["Ga", 0.5004, 0.8337, 0.054], ["Ga", 0.4998, 0.3331, 0.0539], ["Ga", 0.6665, 0.6668, 0.0541], ["Ga", 0.8338, 0.0003, 0.0545], ["Ga", 0.666, 0.1662, 0.0542], ["Ga", 0.8323, 0.4995, 0.0544], ["Ga", 0.0002, 0.8329, 0.0543], ["Ga", 0.0001, 0.333, 0.0544], ["N", 0.0, 0.5, 0.0679], ["N", 0.1667, 0.8333, 0.0679], ["N", 0.0, 0.0, 0.0679], ["N", 0.1667, 0.3333, 0.0679], ["N", 0.3333, 0.6667, 0.0679], ["N", 0.3333, 0.1667, 0.0679], ["N", 0.5, 0.5, 0.0679], ["N", 0.6667, 0.8333, 0.0679], ["N", 0.5, 0.0, 0.0679], ["N", 0.6667, 0.3333, 0.0679], ["N", 0.8333, 0.6667, 0.0679], ["N", 0.8333, 0.1667, 0.0679], ["Ga", 0.0, 0.5, 0.1089], ["Ga", 0.1667, 0.8333, 0.1089], ["Ga", 0.0, 0.0, 0.1089], ["Ga", 0.1667, 0.3333, 0.1089], ["Ga", 0.3333, 0.6667, 0.1089], ["Ga", 0.3333, 0.1667, 0.1089], ["Ga", 0.5, 0.5, 0.1089], ["Ga", 0.6667, 0.8333, 0.1089], ["Ga", 0.5, 0.0, 0.1089], ["Ga", 0.6667, 0.3333, 0.1089], ["Ga", 0.8333, 0.6667, 0.1089], ["Ga", 0.8333, 0.1667, 0.1089], ["N", 0.1667, 0.6667, 0.1224], ["N", 0.3333, 1.0, 0.1224], ["N", 0.1667, 0.1667, 0.1224], ["N", 0.3333, 0.5, 0.1224], ["N", 0.5, 0.8333, 0.1224], ["N", 0.5, 0.3333, 0.1224], ["N", 0.6667, 0.6667, 0.1224], ["N", 0.8333, 1.0, 0.1224], ["N", 0.6667, 0.1667, 0.1224], ["N", 0.8333, 0.5, 0.1224], ["N", 0.0, 0.8333, 0.1224], ["N", 1.0, 0.3333, 0.1224], ["Ga", 0.1667, 0.6667, 0.1634], ["Ga", 0.3333, 1.0, 0.1634], ["Ga", 0.1667, 0.1667, 0.1634], ["Ga", 0.3333, 0.5, 0.1634], ["Ga", 0.5, 0.8333, 0.1634], ["Ga", 0.5, 0.3333, 0.1634], ["Ga", 0.6667, 0.6667, 0.1634], ["Ga", 0.8333, 1.0, 0.1634], ["Ga", 0.6667, 0.1667, 0.1634], ["Ga", 0.8333, 0.5, 0.1634], ["Ga", 0.0, 0.8333, 0.1634], ["Ga", 1.0, 0.3333, 0.1634], ["N", 0.0, 0.5, 0.1768], ["N", 0.1667, 0.8333, 0.1768], ["N", 0.0, 0.0, 0.1768], ["N", 0.1667, 0.3333, 0.1768], ["N", 0.3333, 0.6667, 0.1768], ["N", 0.3333, 0.1667, 0.1768], ["N", 0.5, 0.5, 0.1768], ["N", 0.6667, 0.8333, 0.1768], ["N", 0.5, 0.0, 0.1768], ["N", 0.6667, 0.3333, 0.1768], ["N", 0.8333, 0.6667, 0.1768], ["N", 0.8333, 0.1667, 0.1768], ["Ga", 0.0, 0.5, 0.2179], ["Ga", 0.1667, 0.8333, 0.2179], ["Ga", 0.0, 0.0, 0.2179], ["Ga", 0.1667, 0.3333, 0.2179], ["Ga", 0.3333, 0.6667, 0.2179], ["Ga", 0.3333, 0.1667, 0.2179], ["Ga", 0.5, 0.5, 0.2179], ["Ga", 0.6667, 0.8333, 0.2179], ["Ga", 0.5, 0.0, 0.2179], ["Ga", 0.6667, 0.3333, 0.2179], ["Ga", 0.8333, 0.6667, 0.2179], ["Ga", 0.8333, 0.1667, 0.2179], ["N", 0.1667, 0.6667, 0.2313], ["N", 0.3333, 1.0, 0.2313], ["N", 0.1667, 0.1667, 0.2313], ["N", 0.3333, 0.5, 0.2313], ["N", 0.5, 0.8333, 0.2313], ["N", 0.5, 0.3333, 0.2313], ["N", 0.6667, 0.6667, 0.2313], ["N", 0.8333, 1.0, 0.2313], ["N", 0.6667, 0.1667, 0.2313], ["N", 0.8333, 0.5, 0.2313], ["N", 0.0, 0.8333, 0.2313], ["N", 1.0, 0.3333, 0.2313], ["H", 0.3333, 1.0, 0.2527], ["H", 0.1667, 0.1667, 0.2527], ["H", 0.3333, 0.5, 0.2527], ["H", 0.5, 0.8333, 0.2527], ["H", 0.6667, 0.6667, 0.2527], ["H", 0.6667, 0.1667, 0.2527], ["H", 0.8333, 0.5, 0.2527], ["H", 0.0, 0.8333, 0.2527], ["H", 1.0, 0.3333, 0.2527], ["O", 0.4341, 0.0872, 0.8377], ["O", 0.817, 0.1406, 0.9046], ["O", 0.7862, 0.2651, 0.735], ["O", 0.2118, 0.3033, 0.6844], ["In", 0.9071, 0.2867, 0.7687], ["O", 0.6166, 0.8873, 0.7295], ["In", 0.3442, 0.5035, 0.6507], ["Er", 0.9174, 0.3243, 0.6567], ["O", 0.0422, 0.8553, 0.8517], ["O", 0.2779, 0.7781, 0.7944], ["O", 0.4931, 0.5008, 0.9603], ["O", 0.8332, 0.5992, 0.6863], ["O", 0.4999, 0.406, 0.7841], ["O", 0.5882, 0.9148, 0.7866], ["In", 0.8837, 0.7701, 0.8203], ["O", 0.2514, 0.1951, 0.8541], ["In", 0.196, 0.1688, 0.6497], ["In", 0.8037, 0.4271, 0.7086], ["O", 0.5084, 0.0129, 0.6241], ["O", 0.4755, 0.0524, 0.7364], ["O", 0.8291, 0.5784, 0.7976], ["O", 0.482, 0.9739, 0.6795], ["O", 0.6861, 0.25, 0.7916], ["Er", 0.7511, 0.9448, 0.8802], ["In", 0.9607, 0.8297, 0.9345], ["O", 0.0982, 0.8525, 0.6902], ["O", 0.665, 0.3231, 0.9607], ["In", 0.2724, 0.3656, 0.8767], ["Er", 0.6655, 0.0827, 0.7077], ["In", 0.7637, 0.9131, 0.7609], ["O", 0.9191, 0.9524, 0.9065], ["O", 0.2696, 0.7703, 0.728], ["O", 0.0196, 0.4944, 0.6902], ["In", 0.4489, 0.8307, 0.6463], ["O", 0.3515, 0.1765, 0.6262], ["O", 0.347, 0.6639, 0.9592], ["In", 0.5667, 0.693, 0.7075], ["O", 0.491, 0.0916, 0.9077], ["O", 0.3219, 0.6493, 0.6256], ["Er", 0.2145, 0.5673, 0.7141], ["In", 0.6851, 0.5683, 0.768], ["O", 0.0734, 0.5581, 0.9047], ["O", 0.2631, 0.2447, 0.7408], ["O", 0.3961, 0.5642, 0.737], ["O", 0.1665, 0.8155, 0.9592], ["O", 0.9736, 0.9955, 0.734], ["O", 0.1546, 0.3182, 0.9605], ["O", 0.1626, 0.2232, 0.9083], ["Er", 0.6007, 0.0604, 0.8212], ["O", 0.7432, 0.2299, 0.8501], ["O", 0.9785, 0.4954, 0.9617], ["O", 0.7491, 0.8065, 0.6809], ["O", 0.0147, 0.0146, 0.6302], ["In", 0.0562, 0.201, 0.7157], ["O", 0.0098, 0.9953, 0.9621], ["Er", 0.9236, 0.3551, 0.8817], ["O", 0.1479, 0.9043, 0.907], ["In", 0.5652, 0.7438, 0.819], ["In", 0.4163, 0.8568, 0.7601], ["O", 0.612, 0.737, 0.9009], ["O", 0.6604, 0.3609, 0.6286], ["In", 0.2325, 0.9062, 0.821], ["In", 0.0323, 0.2243, 0.8242], ["O", 0.7476, 0.3481, 0.9047], ["O", 0.4509, 0.4363, 0.9001], ["O", 0.0625, 0.8995, 0.7967], ["In", 0.9042, 0.8059, 0.7065], ["O", 0.7123, 0.7189, 0.8475], ["In", 0.528, 0.2265, 0.7625], ["O", 0.0948, 0.3724, 0.7427], ["O", 0.834, 0.1561, 0.628], ["O", 0.939, 0.066, 0.8523], ["O", 0.8292, 0.1696, 0.9622], ["O", 0.8524, 0.6456, 0.9033], ["O", 0.6027, 0.9042, 0.8461], ["O", 0.8341, 0.6648, 0.9611], ["O", 0.1303, 0.3982, 0.8556], ["O", 0.8827, 0.1343, 0.6869], ["O", 0.1918, 0.8292, 0.6289], ["In", 0.3291, 0.3281, 0.9399], ["O", 0.2069, 0.2626, 0.7999], ["Er", 0.6777, 0.5459, 0.6504], ["In", 0.5737, 0.2275, 0.8757], ["O", 0.7233, 0.7589, 0.7912], ["Er", 0.5155, 0.1671, 0.6507], ["Er", 0.0286, 0.685, 0.6534], ["O", 0.1742, 0.3342, 0.6295], ["In", 0.6555, 0.5858, 0.8824], ["O", 0.5129, 0.503, 0.6834], ["Er", 0.9713, 0.1352, 0.9373], ["In", 0.089, 0.0306, 0.8781], ["In", 0.6687, 0.1579, 0.9366], ["Er", 0.8254, 0.9761, 0.65], ["O", 0.6142, 0.3948, 0.733], ["O", 0.7126, 0.264, 0.6785], ["O", 0.9892, 0.499, 0.629], ["In", 0.0584, 0.7091, 0.8786], ["O", 0.9948, 0.3842, 0.8057], ["O", 0.3398, 0.105, 0.7864], ["In", 0.8116, 0.4939, 0.938], ["O", 0.3312, 0.1619, 0.9595], ["O", 0.3826, 0.6622, 0.6813], ["In", 0.1625, 0.6303, 0.9431], ["In", 0.307, 0.951, 0.7039], ["Er", 0.1799, 0.586, 0.8242], ["In", 0.4049, 0.3309, 0.7084], ["O", 0.2262, 0.7569, 0.8506], ["O", 0.502, 0.5127, 0.6259], ["In", 0.3245, 0.9963, 0.9366], ["O", 0.8614, 0.6865, 0.6282], ["O", 0.9184, 0.1056, 0.7816], ["In", 0.5391, 0.6909, 0.9412], ["O", 0.6902, 0.854, 0.9616], ["O", 0.5988, 0.3942, 0.8499], ["O", 0.7392, 0.7145, 0.7363], ["O", 0.3598, 0.1508, 0.6848], ["O", 0.4925, 0.0015, 0.9599], ["Er", 0.402, 0.2594, 0.8213], ["In", 0.7889, 0.4117, 0.8238], ["In", 0.3227, 0.4318, 0.7716], ["O", 0.3683, 0.5727, 0.8091], ["O", 0.6381, 0.8392, 0.6284], ["O", 0.9554, 0.5247, 0.851], ["Er", 0.1296, 0.0796, 0.7717]]}, "definitions": "The barrier for holes is the channel's valence edge less the insulator's, and that for electrons is the insulator's conduction edge less the channel's. By our own rule, the glass's valence edge passes over one filled level for every 20 anions, which in oxides usually puts it 0.2 to 0.7 eV under the highest, and with nitrogen can put it further. Its conduction edge passes over up to as many empty levels that are spread over fewer than ten atoms.", "run_times": ["r²SCAN and HSE06 on the channel's crystal in our DFT code (4 atoms): 11 s on 16 vCPUs (Intel Xeon).", "melt, quench and vibrations of the glass with PET-MAD, 6 runs (110 atoms): 1,863 to 2,086 s each on 4 vCPUs (AMD EPYC).", "r²SCAN relaxation of the glass in our DFT code, 6 runs (110 atoms): 272 to 1,212 s each on 16 vCPUs (Intel Xeon).", "levels of the glass in our DFT code, once with HSE06 and twice with dielectric-dependent PBE0, 6 runs (110 atoms): 610 to 817 s each on 16 vCPUs (Intel Xeon).", "melt and quench of the insulator on the channel with PET-MAD, 10 runs (292 atoms): 490 to 2,083 s each on 16 vCPUs (AMD EPYC, Intel Xeon).", "r²SCAN relaxation of the stack in our DFT code, 10 runs (382 atoms): 544 to 1,823 s each on 16 vCPUs (Intel Xeon)."]}